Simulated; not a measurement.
{"formula": "Mn4SiO4(TeO3)Br2", "space_group": "P2_1/m", "property": "electric field gradients and quadrupole couplings", "method": {"name": "r²SCAN+U+rVV10 (U = 1.7 eV on Mn)", "program": "dft", "known_error": "In our tests on 74 crystals, none a known magnet or with a U, 83 quadrupole couplings lay typically 10% from the measured ones, but small ones can be far off, and in four salts with nearly degenerate d orbitals Fe's Mössbauer splittings were mostly 1.6 to 3 times too large."}, "notes": ["The gradients are for atoms at rest. Vzz is the tensor's principal value of largest size. A coupling is the size of eQVzz/h, for the isotope's tabulated quadrupole moment Q (Stone, IAEA, INDC(NDS)-0833, 2021). A site's number counts its element's sites in the structure's order.", "Spin–orbit coupling is left out, which can move the gradients at and beside Te. In our tests it moved some heavy elements' by next to nothing, and Bi's in Bi₂Se₃ by over half.", "The gradients are those of the magnetic state, whose order, uneven filling of the orbitals or slight distortion can give a site a gradient or an asymmetry that the structure's symmetry forbids. Where it makes a site's atoms differ, the largest is given. An NQR line leaves out the hyperfine field of that order, which would split it.", "The remaining notes are on the crystal's structure and ground state.", "In our tests on oxides of divalent Mn or Ni, the gap in r²SCAN with a U was mostly too narrow, by up to 1.8 eV.", "r²SCAN+U+rVV10 can choose the wrong magnetic order, or give one to a crystal that really has none."], "caution": "Some of these results are doubtful; see the notes after them.", "structure": {"cell": {"a": 5.546, "b": 6.452, "c": 12.788, "beta": 93.67}, "sites": [["Mn", "2e", 0.0407, 0.25, 0.3218], ["Mn", "2e", 0.1495, 0.25, 0.8338], ["Mn", "4f", 0.3565, 0.0047, 0.133], ["Si", "2e", 0.8448, 0.25, 0.061], ["O", "2e", 0.1206, 0.25, 0.1143], ["O", "2e", 0.4909, 0.25, 0.7642], ["O", "2e", 0.848, 0.25, 0.9323], ["O", "4f", 0.1048, 0.5475, 0.2726], ["O", "4f", 0.2934, 0.5363, 0.9091], ["Te", "2e", 0.7051, 0.25, 0.652], ["Br", "2e", 0.1545, 0.25, 0.5196], ["Br", "2e", 0.5764, 0.25, 0.3233]], "relaxed_in": "r²SCAN+U+rVV10 (U = 1.7 eV on Mn)", "starting_structure": "a measured one from the Crystallography Open Database"}, "values": {"sites": {"Mn1": {"Vzz_1e21_V_per_m2": -6.64, "asymmetry": 0.19, "isotope": "55Mn", "quadrupole_coupling_size_MHz": 53.0, "highest_NQR_line_MHz": 15.8}, "Mn2": {"Vzz_1e21_V_per_m2": 3.22, "asymmetry": 0.76, "isotope": "55Mn", "quadrupole_coupling_size_MHz": 25.7, "highest_NQR_line_MHz": 7.08}, "Mn3": {"Vzz_1e21_V_per_m2": 6.19, "asymmetry": 0.71, "isotope": "55Mn", "quadrupole_coupling_size_MHz": 49.4, "highest_NQR_line_MHz": 13.7}, "Si": {"Vzz_1e21_V_per_m2": -0.86, "asymmetry": 0.87}, "O1": {"Vzz_1e21_V_per_m2": 5.47, "asymmetry": 0.35, "isotope": "17O", "quadrupole_coupling_size_MHz": 3.39, "highest_NQR_line_MHz": 0.993}, "O2": {"Vzz_1e21_V_per_m2": 10.5, "asymmetry": 0.14, "isotope": "17O", "quadrupole_coupling_size_MHz": 6.52, "highest_NQR_line_MHz": 1.95}, "O3": {"Vzz_1e21_V_per_m2": 3.37, "asymmetry": 0.14, "isotope": "17O", "quadrupole_coupling_size_MHz": 2.08, "highest_NQR_line_MHz": 0.622}, "O4": {"Vzz_1e21_V_per_m2": 10.3, "asymmetry": 0.33, "isotope": "17O", "quadrupole_coupling_size_MHz": 6.35, "highest_NQR_line_MHz": 1.87}, "O5": {"Vzz_1e21_V_per_m2": 5.19, "asymmetry": 0.78, "isotope": "17O", "quadrupole_coupling_size_MHz": 3.21, "highest_NQR_line_MHz": 0.882}, "Te": {"Vzz_1e21_V_per_m2": -44.0, "asymmetry": 0.01}, "Br1": {"Vzz_1e21_V_per_m2": -12.9, "asymmetry": 0.78, "Vzz_axis": "along b", "isotope": "79Br", "quadrupole_coupling_size_MHz": 96.4, "highest_NQR_line_MHz": 52.9}, "Br2": {"Vzz_1e21_V_per_m2": 14.4, "asymmetry": 0.16, "Vzz_axis": "towards a neighbouring Mn", "isotope": "79Br", "quadrupole_coupling_size_MHz": 107, "highest_NQR_line_MHz": 53.9}}}, "ground_state": {"method": "r²SCAN+U+rVV10", "program": "dft", "energy_above_hull_meV_per_atom": 0, "magnetic_order": "antiferromagnetic"}, "notes_on_the_results": {"notes": ["By Löwdin's projections, Br1's p orbital along the axis of Vzz holds 1.94 electrons, and the two across it 1.83 each on average; Br2's p orbital along the axis of Vzz holds 1.81 electrons, and the two across it 1.91 each on average. These counts move charge from anions to cations, so they compare only between sites with like neighbours, and to about 0.03 electron. In our tests an imbalance of under 0.2 electron followed the gradient poorly.", "Where the asymmetry is near 1, Vzz's sign and axis say little.", "The remaining notes are on the crystal's structure and ground state.", "In its magnetic order, a distortion strains the crystal by up to 0.2% and shifts atoms by up to 0.02 Å, which is averaged out in the structure that is given."]}, "run_times": {"this_property": ["r²SCAN+U+rVV10 single point with electric field gradients (60 atoms, 48 k-points, spin-polarised): 3.1 min on 16 vCPUs (AMD EPYC).", "r²SCAN+U+rVV10 single point (60 atoms, 48 k-points, spin-polarised): 4.3 min on 16 vCPUs (AMD EPYC).", "Together these used 2.0 vCPU-hours."]}}